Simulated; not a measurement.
{"fragment": "CH3", "formula": "CH3", "covered_by": "Me-amd*, 5 in the cell, or 3.2 a nm²", "abbreviations": {"Me-amd": "N,N'-dimethylacetamidinate, C4H9N2"}, "face": "CoSi(100)", "about": "Part of a network of reactions for the thermal atomic layer deposition of CoSi on itself. The slab was cut from the crystal at rev-vdW-DF2's lattice (a = 4.419 Å), and is 7.5 Å thick, with its lowest 50% of atoms held and Co and Si outermost. In rev-vdW-DF2 it had the lowest surface energy, by only 1 to 3%, of 29 endings of 6 low-index faces that aren't polar, each in its smallest cell, at chemical potentials midway between those of the film's equilibria with its two neighbouring solids. In rev-vdW-DF2's tests of this slab with Cl, CO and an adatom, a finer k-mesh than the energies' moved an energy of adsorption by up to 0.008 eV (0.5%), a wider cell (where the site was the same) by 0.005 eV (0.3%), and more held layers by 0.01 eV (0.7%), where the percentages are of those energies' mean size. The clean slab has no moment in rev-vdW-DF2, but r²SCAN+rVV10 has a magnetic state that is 20 meV an atom lower, which isn't used.", "method": "Plane-wave PAW DFT in our DFT code. rev-vdW-DF2 made the structures and vibrations, from starts that learned potentials proposed, and r²SCAN+rVV10, optB88-vdW and RPBE are single points on those structures. optB88-vdW is close kin to rev-vdW-DF2, so their agreement shows little. RPBE has no dispersion, so it binds large fragments too weakly, to the slab and to each other. A star marks what is adsorbed. Energies are electronic, with no zero-point energy unless they say so. PET-MAD ran with D3 dispersion. The slab is Co64Si64, with its lowest 64 atoms held, in a cell of 1.56 nm² by 25 Å, with a dipole correction. Its k-mesh is 2×2 shifted for structures and 2×2 shifted for energies, which are extrapolated from a Gaussian smearing of 0.2 eV. Each energy had a search for lower electronic states. rev-vdW-DF2's also tested for a magnet, and the other methods have spin only where it found one. In a bond or a structure the slab's atoms are marked (s) and the layer's (l), and z is from the slab's highest atom under the layer alone. Atoms count as bonded within 1.22 times the sum of their covalent radii plus 0.1 Å, and hollows of different stacking aren't told apart. Wavenumbers are with the slab held still, so by the reduced mass the stretch of a bond to one of its atoms is too low, by up to about half where that atom is much the lighter. The layer is held still too, so the stretch of a heavy atom's bond to one of its light atoms can be several times too low. The layer's copies are spectators, and whatever the equation names is added to them. Every structure has that same count, which stay whole on the slab but are arranged anew, and its energy is taken against the layer alone, as its own search arranged it, which needn't be the lowest way. What is added can squeeze the spectators into the rest of a small cell, which can cost more than on a wide face at this coverage. Only a metal atom that is added, bare or in a complex, may bond to spectators, and not if one of its ligands is their like. Any other bond to one counts as another species, and so as another step. Whether such a layer would form, or last at a process's temperature, isn't tested here.", "the_layer_alone_in_rev-vdW-DF2": {"copies_by_their_bonds": {"N to 1 Co; N to 1 Si": 5}}, "known_errors": ["Against 9 binding energies of H, O and small molecules on Ru, Rh and Ir, derived from measurements, the mean absolute error was 0.33 eV (29% of the mean size) in rev-vdW-DF2, 0.49 (43%) in r²SCAN+rVV10, 0.33 (29%) in optB88-vdW and 0.29 (25%) in RPBE. In rev-vdW-DF2, all of them were too strong. RPBE's error is mostly that of NH₃ and two alkanes, which it binds too weakly or not at all. In rev-vdW-DF2, 7 differences between them of over 0.2 eV (0.61 on average) were 25% off, and 100% had the right sign. So rev-vdW-DF2 missed our pass mark (0.2 eV and 25%, with differences under 50% off and 85% right in sign). Trends between faces are barely tested. No measured case had a halogen, a precursor or a large ligand, or was on Mo or a compound.", "That check is of clean faces. Among spectators only two values were checked, water's binding among O on Ru and CO's barrier to burning among O on Rh (with 0.44 of a layer, against the measured 0.5), and the mean absolute error was 0.18 eV (20% of the mean size) in rev-vdW-DF2, 0.33 (37%) in r²SCAN+rVV10, 0.18 (21%) in optB88-vdW and 0.27 (30%) in RPBE. These are too few for a pass.", "A lower arrangement may exist. A fragment that is no step's reactant has seldom had such a start.", "Of 161 random states and tops on covered faces, a search twice as long from another seed found one lower by over 0.1 eV for 29 (18%), by 1.12 eV at most, and only a higher one for 25. It found one for 1 of the 2 that had none.", "In 14 random cases with no spin in the narrower cells, VASP's r²SCAN+rVV10 gave the saddles' heights over their two ends within 0.008 eV of this program's on average (1.0% of their mean size), and 0.04 eV at worst."], "search": "The learned potential PET-MAD relaxed 72 starts, and then 48 changes to the lowest. Some were set aside, as a spectator broke up (16 starts); it bonded to a spectator (2 starts). Another learned potential relaxed the lowest again. DFT relaxed 4 of the proposed structures.", "reaction": "CH3(g) → CH3*", "its_energy_eV": {"covered": {"rev-vdW-DF2": -2.06, "r²SCAN+rVV10": -2.07, "optB88-vdW": -2.03, "RPBE": -1.2, "range": "0.87 eV, 47% of their mean size (0.04 eV without RPBE)", "signs": "agree"}, "clean": {"rev-vdW-DF2": -2.3, "r²SCAN+rVV10": -2.27, "optB88-vdW": -2.23, "RPBE": -1.78}}, "rise_from_the_clean_face_eV": {"rev-vdW-DF2": 0.23, "r²SCAN+rVV10": 0.2, "optB88-vdW": 0.21, "RPBE": 0.58, "range": "0.38 eV, 125% of their mean size (0.03 eV without RPBE)", "signs": "agree"}, "in_rev-vdW-DF2": {"bonded": "C to 1 Co and 1 Si; H to 1 Co", "bonded_on_the_clean_face": "C to 1 Co and 1 Si; H to 1 Co", "bonds_to_the_slab_Å": {"C1–Si(s)": [1.93], "C1–Co(s)": [2.34], "H4–Co(s)": [1.81]}, "own_bonds_Å": {"C1–H2": 1.09, "C1–H3": 1.09, "C1–H4": 1.16}, "bader_charge_e": -0.68, "bader_charges_e": {"C1": -0.7, "H2": 0.03, "H3": 0.01, "H4": -0.03}, "work_function_eV": {"the_layer_alone": 2.56, "with_it": 2.53}, "wavenumbers_cm-1": "186 289 320 504 711 796 1267 1299 1440 2374 3030 3100", "to_the_nearest_spectators_Å": ["H2–H(l) 1.93", "H2–H(l) 2.19", "H3–C(l) 2.32"], "structure_Å": "C1 0.00 0.00 1.54; H2 -0.83 -0.66 1.81; H3 0.73 0.05 2.35; H4 -0.45 1.06 1.52; Si(s) 0.74 -0.65 -0.12; Co(s) -0.31 1.49 -0.24; H(l) -2.20 0.15 2.90; H(l) -0.38 -2.80 1.84; C(l) 3.04 -0.21 2.45"}, "notes": ["Some of the clean face's values are from a cell of another width."], "run_times": ["a search for a fragment's layers with the learned potential PET-MAD (248 atoms): 10,028 s on 16 vCPUs (AMD EPYC).", "anneals by molecular dynamics, and relaxations with a learned potential, and not DFT (203 atoms): 44 s on one shared H100.", "relaxations with a learned potential, and not DFT, 2 runs (203 to 207 atoms): 2 s each on one shared H100.", "rev-vdW-DF2 relaxation of a slab in our DFT code, 8 runs (203 to 207 atoms): 186 to 829 s each on 16 vCPUs (AMD EPYC, Intel Xeon).", "rev-vdW-DF2 single point on a slab in our DFT code, with a search for lower electronic states, 5 runs (203 to 207 atoms): 195 to 2,764 s each on 16 vCPUs (AMD EPYC, Intel Xeon).", "a search for a fragment's poses with the learned potential PET-MAD (132 atoms): 286 s on 16 vCPUs (Intel Xeon).", "a search for a fragment's poses among spectators with the learned potential PET-MAD (207 atoms): 2,317 s on 16 vCPUs (Intel Xeon).", "r²SCAN+rVV10 single point on a slab in our DFT code, with a search for lower electronic states, 2 runs (203 to 207 atoms): 256 to 494 s each on 16 vCPUs (AMD EPYC, Intel Xeon).", "optB88-vdW single point on a slab in our DFT code, with a search for lower electronic states, 2 runs (203 to 207 atoms): 55 to 75 s each on 16 vCPUs (AMD EPYC, Intel Xeon).", "RPBE single point on a slab in our DFT code, with a search for lower electronic states, 2 runs (203 to 207 atoms): 40 to 55 s each on 16 vCPUs (AMD EPYC).", "rev-vdW-DF2 force constants of an adsorbate by finite differences in our DFT code (207 atoms): 807 s on 16 vCPUs (AMD EPYC)."]}